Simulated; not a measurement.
{"formula": "Pr2NiZrO6", "space_group": "P2_1/c", "property": "effective masses", "method": {"name": "r²SCAN+U without spin–orbit coupling or phonons, as the bare bands' conductivity masses, averaged over each edge's carriers at 300 K", "program": "Our DFT code and BoltzTraP2 26.3.1"}, "notes": ["A carrier's mass is the harmonic mean over directions.", "The distance to the next band is the least at one k-point, among the states within 0.1 eV of the edge.", "Real 4f levels, which are left out, can lie within the gap, and then take the place of a band edge.", "The moments are held in their order, which a real crystal may have lost at 300 K. Another order, even of nearly the same energy, can halve or double a heavy mass.", "These masses can depend strongly on the U, and with the same U two codes differed by a quarter in one of our tests. Real carriers in such a crystal may hop as small polarons, which are left out.", "The remaining notes are on the crystal's structure and ground state.", "Pr is calculated as trivalent, with its 4f electrons held in the core, so their moment and levels are left out. Its PAW file is pslibrary's, regenerated with an added f projector that was set by agreement with VASP.", "Pr's filled 4f level can really lie above the anions' bands, and narrow the gap greatly.", "In our tests on oxides of divalent Mn or Ni, the gap in r²SCAN with a U was mostly too narrow, by up to 1.8 eV.", "r²SCAN+U can choose the wrong magnetic order, or give one to a crystal that really has none."], "caution": "Some of these results are doubtful; see the notes after them.", "values": {"electron_mass_mₑ": 5.8, "electron_masses_by_direction_mₑ": {"at 25° from [101]": 4.0, "along b": 5.4, "at 10° from [10−1]": 13}, "electron_density_of_states_mass_mₑ": 5.0, "effective_density_of_conduction_states_at_300_K_per_cm3": 2.8e+20, "distance_to_the_next_conduction_band_of_its_spin_eV": 0.0, "hole_mass_mₑ": 11, "hole_masses_by_direction_mₑ": {"at 26° from [101]": 8.0, "along b": 9.3, "at 9° from [10−1]": 23}, "hole_density_of_states_mass_mₑ": 16, "effective_density_of_valence_states_at_300_K_per_cm3": 1.6e+21, "distance_to_the_next_valence_band_of_its_spin_eV": 0.0}, "structure": {"cell": {"a": 5.595, "b": 5.804, "c": 9.717, "beta": 124.47}, "sites": [["Pr", "4e", 0.2329, 0.056, 0.7486], ["Ni", "2a", 0, 0, 0], ["Zr", "2d", 0.5, 0, 0.5], ["O", "4e", 0.1492, 0.2005, 0.4481], ["O", "4e", 0.2453, 0.7047, 0.4453], ["O", "4e", 0.3517, 0.0341, 0.2498]], "relaxed_in": "r²SCAN+U (U = 2.4 eV on Ni)", "starting_structure": "a calculated one from the Open Quantum Materials Database"}, "ground_state": {"method": "r²SCAN+U", "program": "our DFT code", "energy_above_hull_meV_per_atom": 8, "magnetic_order_without_4f_moments": "antiferromagnetic"}, "notes_on_the_results": {"notes": ["The magnetic cell is twice as large as the crystal's primitive cell. That folds the bands, so the next band can be the same one, brought from another wavevector."], "on_the_method": {"known_error": "We have no test on magnets or on bands as narrow as its electrons' and holes', whose masses depend strongly on the functional and the U, and whose real carriers often hop as small polarons."}}, "run_times": {"this_property": ["Our DFT code, r²SCAN+U single point with band energies, 9 runs (40 atoms, 80 k-points, spin-polarised): from 47 s (bands at 1 k-point) to 3.1 min (bands at 160 k-points) on 16 vCPUs (AMD EPYC), summing to 18 min.", "BoltzTraP2, band interpolation and Boltzmann transport (40 atoms, 24 bands, 489 irreducible k-points): 8 s on 4 vCPUs (Intel Xeon).", "Together these used 4.8 vCPU-hours."]}}